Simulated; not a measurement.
{"formula": "CaVMoO6", "space_group": "Cc", "property": "refractive index and optical absorption", "method": {"name": "r²SCAN+U by independent particles, moved to HSE06's gap, without excitons, local fields, phonons or spin–orbit coupling", "program": "dft", "known_error": "We have no test on magnets, and in our tests on 54 other crystals with direct gaps over 1.2 eV, it missed the refractive index measured below the gap by 3% on average."}, "notes": ["The onsets share the error of HSE06's gap. In our tests on seven magnetic oxides of Ti or V, HSE06's gap was 0.9 to 2.2 eV wider than the measured one.", "Coordinates of k are in the reciprocal axes of the conventional cell.", "The remaining notes are on the crystal's structure and ground state.", "r²SCAN+U can choose the wrong magnetic order, or give one to a crystal that really has none.", "A U can give moments to a compound with one d electron that really has none, as it does the metal SrVO₃, and VO₂, whose ions really pair.", "With a U, an order of the d orbitals can distort a crystal far more than it really does."], "caution": "Some of these results are doubtful; see the notes after them.", "values": {"refractive_index_at_long_wavelengths": 2.17, "electronic_permittivity": 4.69, "refractive_index_at_589_nm": 2.27, "refractive_index_at_589_nm_by_polarisation": {"at 9° from c": 2.04, "nearly perpendicular to the bc plane": 2.35, "along b": 2.39}, "birefringence_at_long_wavelengths": 0.297, "birefringence_at_589_nm": 0.355, "abbe_number": null, "onset_of_direct_absorption_at_1_per_μm_eV": 2.69, "onset_above_band_gap_eV": 0.05, "onset_of_direct_absorption_at_10_per_μm_eV": 4.78, "direct_absorption_at_589_nm_per_μm": 0, "efficiency_of_an_ideal_solar_cell_0.5_μm_thick_by_direct_absorption_percent": 8.7}, "structure": {"cell": {"a": 5.178, "b": 8.673, "c": 10.041, "beta": 91.82}, "sites": [["Ca", "4a", 0, 0.0003, 0], ["V", "4a", 0.0019, 0.329, 0.7787], ["Mo", "4a", 0.0148, 0.3305, 0.2357], ["O", "4a", 0.1198, 0.4881, 0.3655], ["O", "4a", 0.1818, 0.1897, 0.8616], ["O", "4a", 0.1871, 0.1842, 0.3637], ["O", "4a", 0.3123, 0.3148, 0.1465], ["O", "4a", 0.3205, 0.3223, 0.657], ["O", "4a", 0.3666, 0.0025, 0.6521]], "relaxed_in": "r²SCAN+U (U = 1 eV on V and 2.7 eV on Mo)", "starting_structure": "a calculated one from the Alexandria database"}, "ground_state": {"method": "r²SCAN+U", "program": "dft", "energy_above_hull_meV_per_atom": 93, "magnetic_order": "ferromagnetic", "kind_of_order_is_decided_in_this_method": false}, "notes_on_the_results": {"notes": ["Every transition is moved up by 1.38 eV, which makes the least direct gap 2.69 eV, as in HSE06. The band gap in HSE06 is 2.63 eV, and without phonons nothing is absorbed between the two.", "The transition across r²SCAN+U's least direct gap, at the zone-boundary point k = (0.5, 0.5, −0.5), is weak: its Kane energy 2|p|²/m is 0.01 eV, as a mean over polarisations. The first transition at that point whose mean Kane energy is 1 eV or more lies 2.62 eV higher.", "The polarisations' onsets lie close together: their spread, from where one reaches 1 per μm to where all do, is 0.06 eV.", "Up to 10 eV, the mean ε₂, smoothed by 0.1 eV, has peaks of 0.87 at 2.9 eV, 0.95 at 3.5 eV and 6.8 at 5.8 eV.", "The mean index rises by 0.1274 from 656 to 486 nm, for an Abbe number of 9.9, which doesn't count, since the crystal absorbs at or near those wavelengths.", "Sunlight (AM1.5G) offers 4.7 mA/cm² above the band gap of 2.63 eV, of which a film 500 nm thick on a mirror, with no reflection at its front, absorbs 4.1 by direct transitions. With only the radiative loss of a perfect absorber with that gap, a film's efficiency would be 8.7%. That is as uncertain as the absorption near the edge.", "The shift exceeds the gap that it corrects, so the strength of the absorption near the edge is uncertain. Where that absorption is strong, the index is uncertain too, even at long wavelengths. In a magnet one shift for all transitions is crude, and those within an ion's own shell, which colour many such crystals, are missing.", "The remaining notes are on the crystal's structure and ground state.", "The crystal's relaxation began in space group P-31c with 18 atoms in the primitive cell, and didn't keep that symmetry.", "The magnetic order is undecided, since the lowest states are too close to rank with confidence."]}, "run_times": {"this_property": ["HSE06 single point with band energies (18 atoms, 30 k-points, bands at 7 k-points, spin-polarised): 63 s on 16 vCPUs (AMD EPYC).", "r²SCAN+U single point with independent-particle optics (18 atoms, 196 k-points, 98-point k-mesh for the optics, 155 bands, k·p interpolation between the k-points, spin-polarised): 76 s on 16 vCPUs (AMD EPYC).", "r²SCAN+U single point with independent-particle optics (18 atoms, 196 k-points, 1 k-point for the optics, 53 empty bands, spin-polarised): 80 s on 16 vCPUs (AMD EPYC).", "Together these used 58 vCPU-minutes."]}}